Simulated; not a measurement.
{"formula": "ScMnAl5", "space_group": "P4/mmm", "property": "magnetic ground state among collinear orders", "method": {"name": "r²SCAN", "program": "dft", "known_error": "On metals of V to Ni other than oxides and halides in our tests, it told rightly whether a magnet has a net moment or is an antiferromagnet in 82 of 96, made strong magnets' net moments 14% too large on average, and gave moments to 13 of 22 that have no magnetic order. Its competing phases and elements may have used any of our builds. Put on one zero, their energies agreed within 0.13 meV per atom in nine of ten, but about one magnetic run in fifty ended in another state."}, "notes": ["The moments are spins alone, and a site's is that within a sphere whose radius is about 0.4 of its atom's shortest bond.", "Plain r²SCAN's moments in the antiferromagnetic metals that we tested were about right where the measured ones are large, but 1 to 2 μB too high where those are about 2 μB or less. Plain r²SCAN also gives moments, small or large, to many metals that have no magnetic order."], "caution": "Some of these results are doubtful; see the notes after them.", "values": {"magnetic_order": "antiferromagnetic", "kind_of_order_is_decided_in_this_method": true, "net_moment_μB_per_formula_unit": 0.0, "site_moments_μB": {"Sc": [0.21, -0.21], "Mn": [2.53, -2.53]}, "list_of_orders": [{"order": "parallel spins", "energy_meV_per_magnetic_atom": 0}, {"order": "spins opposed in none of the Mn–Mn pairs at 4.18 Å and half at 6.76 Å", "energy_meV_per_magnetic_atom": 6.3}, {"order": "the ground state's order (spins opposed in all of the Mn–Mn pairs at 4.18 Å and none at 6.76 Å)", "energy_meV_per_magnetic_atom": 15.1}, {"order": "spins opposed in none of the Mn–Mn pairs at 4.18 Å and all at 6.76 Å", "energy_meV_per_magnetic_atom": 25}]}, "structure": {"cell": {"a": 4.209, "c": 6.683}, "sites": [["Sc", "1a", 0, 0, 0], ["Mn", "1b", 0, 0, 0.5], ["Al", "1c", 0.5, 0.5, 0], ["Al", "4i", 0, 0.5, 0.2989]], "relaxed_in": "r²SCAN", "starting_structure": "a calculated one from the Alexandria database"}, "ground_state": {"method": "r²SCAN", "program": "dft", "energy_above_hull_meV_per_atom": 64}, "notes_on_the_results": {"notes": ["By their coarse meshes of k-points, the list's energies can be several meV off.", "Spins are opposed in all of the Mn–Mn pairs at 4.21 Å and in none at 5.95 Å. The spins form alternating (110) layers, 3.0 Å apart.", "This is the lowest state found from 12 collinear starts. The list's distances and energies, per Mn, are from rougher runs with fewer k-points, on the structure relaxed from parallel spins. With the two compared states relaxed and with the full k-points, this state lies 11.7 meV per Mn below parallel spins. The list leaves out further states, from +45 up.", "This order ends lower than in the list, after a relaxation that strains the crystal by up to 1.1%."]}}